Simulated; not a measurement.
{"formula": "MgHfPd2Bi2", "space_group": "I-42d", "property": "band gap", "method": {"name": "HSE06, without phonons or spin–orbit coupling, but for the values that name the coupling", "program": "dft", "known_error": "In our tests HSE06 closed several narrow gaps, of up to 0.3 eV, and an optical one of 0.75 eV. A zero can also be false where the real crystal has a lower symmetry."}, "caution": "The crystal's structure or ground state is in some doubt; see the notes after the results.", "structure": {"cell": {"a": 6.45, "c": 12.976}, "sites": [["Mg", "4a", 0, 0, 0], ["Hf", "4b", 0, 0, 0.5], ["Pd", "8d", 0.2656, 0.25, 0.125], ["Bi", "8c", 0, 0, 0.2449]], "relaxed_in": "r²SCAN", "starting_structure": "a calculated one from the Open Quantum Materials Database"}, "values": {"band_gap_eV": 0.0, "band_gap_with_spin_orbit_eV": 0.0}, "ground_state": {"method": "r²SCAN", "program": "dft", "energy_above_hull_meV_per_atom": 0, "band_gap_eV": 0.0, "band_gap_with_spin_orbit_eV": 0.0, "magnetic_order": "none"}, "notes_on_the_results": {"notes": ["The bands touch, cross or nearly do, so any gap is under 0.05 eV.", "The band edges aren't followed once the gap has closed, so how far the bands overlap or have crossed is unknown.", "When HSE06 is made self-consistent with spin–orbit coupling, any gap is still under 0.05 eV.", "The remaining notes are on the crystal's structure and ground state.", "The ground state's bands, in r²SCAN, touch or overlap only slightly, and that functional can close a real gap."]}, "run_times": {"this_property": ["HSE06 single point with band energies (12 atoms, 75 k-points, bands at 3 k-points): 71 s on 16 vCPUs (AMD EPYC).", "HSE06+SOC single point with band energies (12 atoms, 75 k-points, bands at 3 k-points): 8.2 min on 32 vCPUs (AMD EPYC).", "Together these used 4.7 vCPU-hours."]}}